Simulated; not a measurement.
{"formula": "Rb2MnAlSe4", "space_group": "Fddd", "property": "relaxed structure and formation energy", "method": {"name": "r²SCAN+rVV10", "program": "dft"}, "notes": ["A learned potential took the relaxation's first steps, and DFT finished it. No distortion of lower symmetry was looked for, except any that an order of spins or orbitals brings, so the crystal may be unstable against one.", "The hull is built from a list of measured and predicted phases of these elements, in the same method. Most of those were relaxed by a learned potential and then loosely by DFT, which in a few left the potential's cell as it was.", "In our tests the cohesive energies of 22 transition metals missed by 0.4 eV per atom on average, and a compound carries its elements' errors in proportion.", "The states at the Fermi level are averaged over about 0.1 eV.", "Our list of phases has no other structure of this formula, so none was compared.", "Without a U, r²SCAN+rVV10 can turn an insulating sulfide or selenide with moments into a metal, as r²SCAN did GaV₄S₈ in our tests, though most such metals had no gap in HSE06 either.", "r²SCAN+rVV10 can give a metal moments that are too large, or that the real one lacks, and can choose the wrong order."], "caution": "Some of these results are doubtful; see the notes after them.", "structure": {"origin_choice": 2, "cell": {"a": 6.031, "b": 13.902, "c": 23.176}, "sites": [["Rb", "16g", 0.125, 0.125, 0.3043], ["Mn", "8a", 0.125, 0.125, 0.125], ["Al", "8b", 0.125, 0.125, 0.625], ["Se", "32h", 0.1197, 0.2742, 0.8209]], "relaxed_in": "r²SCAN+rVV10", "before_relaxation": {"source": "a calculated one from the Alexandria database", "space_group": "Fddd", "origin_choice": 2, "cell": {"a": 6.105, "b": 14.45, "c": 23.74}, "sites": [["Rb", "16g", 0.125, 0.125, 0.3045], ["Mn", "8a", 0.125, 0.125, 0.125], ["Al", "8b", 0.125, 0.125, 0.625], ["Se", "32h", 0.1213, 0.2775, 0.8224]]}}, "values": {"formation_energy_eV_per_atom": -1.156, "energy_above_hull_meV_per_atom": 74, "cohesive_energy_eV_per_atom": 3.62, "band_gap_eV": 0.0, "states_at_fermi_level_per_eV_per_atom": 0.28, "unenhanced_sommerfeld_coefficient_mJ_per_K2_per_mol_of_atoms": 0.66, "density_g_per_cm3": 3.89, "volume_Å3_per_atom": 30.36, "magnetic_order": "ferromagnetic", "kind_of_order_is_decided_in_this_method": false, "net_moment_μB_per_formula_unit": 4.0, "dimensions_of_bonding": 3, "is_polar": false, "nearest_neighbours_Å": {"Al–Se": 2.39, "Mn–Se": 2.43, "Rb–Se": 3.56}, "neighbours": {"Rb": "8 Se at 3.56 to 3.71 Å", "Mn": "4 Se at 2.43 Å [MnSe₄ tetrahedron, angles 101 to 118°]", "Al": "4 Se at 2.39 Å [AlSe₄ tetrahedron, angles 104 to 117°]", "Se": "1 Al at 2.39 Å, 1 Mn at 2.43 Å (Al–Se–Mn 77°) and 4 Rb at 3.56 to 3.71 Å"}, "shortest_distances_of_other_pairs_Å": {"Mn–Al": 3.02}, "lowest_mixture_of_other_formulas": [{"formula": "RbAlSe2", "space_group": "C2/c", "share_of_atoms": 0.5, "formation_energy_eV_per_atom": -1.357, "structure_is_from": "Alexandria"}, {"formula": "Rb2Mn3Se4", "space_group": "Ibam", "share_of_atoms": 0.375, "formation_energy_eV_per_atom": -1.199, "structure_is_from": "the Materials Project"}, {"formula": "Rb2Se5", "space_group": "P2_12_12_1", "share_of_atoms": 0.073, "formation_energy_eV_per_atom": -0.71, "structure_is_from": "the Materials Project"}, {"formula": "Rb2Se3", "space_group": "Cmc2_1", "share_of_atoms": 0.052, "formation_energy_eV_per_atom": -0.967, "structure_is_from": "the Materials Project"}], "energy_above_that_mixture_meV_per_atom": 74}, "notes_on_the_results": {"notes": ["Through its 4 Se, Mn shares edges with 2 Al. Through its 4 Se, Al shares edges with 2 Mn. That count leaves out Rb.", "The formation energy is relative to bcc Rb, antiferromagnetic δ-Mn (lower in r²SCAN+rVV10 than its usual form), fcc Al and trigonal Se.", "The magnetic order is undecided, since the lowest states are too close to rank with confidence.", "It has no gap, as the valence and conduction bands overlap, by at least 0.31 eV."], "on_the_method": {"known_error": "On compounds with a large volume per atom in our tests, it missed measured formation enthalpies by 0.06 eV per atom and volumes by 1.7% on average. Its competing phases and elements may have used any of our builds. Put on one zero, their energies agreed within 0.13 meV per atom in nine of ten, but about one magnetic run in fifty ended in another state."}}, "run_times": {"relaxation_and_ground_state": ["The learned potential PET-OMat, first guess at the structure, which DFT may not use (16 atoms): 8 s on 4 vCPUs (Intel Xeon).", "r²SCAN+rVV10 single point (16 atoms, 20 k-points, spin-polarised): 27 s on 4 vCPUs (Intel Xeon).", "r²SCAN+rVV10 single point, 13 runs (spin-polarised): from 17 s (16 atoms, 81 k-points, light settings) to 4.3 min (64 atoms, 64 k-points) on 16 vCPUs (Intel Xeon), summing to 15 min.", "r²SCAN+rVV10 relaxation, 3 runs (spin-polarised): from 80 s (16 atoms, 80 k-points, 6 steps) to 3.1 min (64 atoms, 20 k-points, 5 steps) on 16 vCPUs (Intel Xeon), summing to 6.6 min.", "r²SCAN+rVV10 single point with band energies, 4 runs (16 atoms, 256 k-points, spin-polarised): from 44 s (bands at 11 k-points) to 60 s (bands at 20 k-points) on 16 vCPUs (Intel Xeon), summing to 3.6 min.", "Together these used 6.9 vCPU-hours."]}}